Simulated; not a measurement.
{"formula": "Ca5CuO6", "space_group": "C2/m", "property": "altermagnetism and spin splitting", "method": {"name": "r²SCAN+U (U = 3 eV on Cu)", "program": "dft", "known_error": "Its classing of a given order agreed with a second analysis for all 137 antiferromagnets in our tests, so it is as sure as the calculated order and structure."}, "notes": ["In the calculated order, spins are opposed in half of the Cu–Cu pairs at 5.71 Å and in all at 5.80 Å. The real crystal's pattern can be another.", "The remaining notes are on the crystal's structure and ground state.", "In our tests on ten oxides and oxychlorides of divalent Cu, the gap in r²SCAN with a U missed measured ones by 0.4 eV on average, and was from 1.0 too narrow to 0.4 too wide.", "r²SCAN+U can choose the wrong magnetic order, or give one to a crystal that really has none."], "values": {"is_altermagnet": false, "largest_spin_moment_within_a_sphere_μB": 0.67}, "structure": {"cell": {"a": 5.714, "b": 10.104, "c": 5.705, "beta": 107.72}, "sites": [["Ca", "2a", 0, 0, 0], ["Ca", "4g", 0, 0.3359, 0], ["Ca", "4h", 0, 0.1696, 0.5], ["Cu", "2d", 0, 0.5, 0.5], ["O", "4i", 0.2743, 0, 0.7229], ["O", "8j", 0.2435, 0.1659, 0.2433]], "relaxed_in": "r²SCAN+U (U = 3 eV on Cu)", "starting_structure": "a calculated one from the Alexandria database"}, "ground_state": {"method": "r²SCAN+U", "program": "dft", "energy_above_hull_meV_per_atom": 79, "magnetic_order": "antiferromagnetic"}, "notes_on_the_results": {"notes": ["It isn't an altermagnet, since a translation takes one spin's atoms to the other's, which makes the two spins' bands the same at every k-point. None of the orders that were searched is one."]}}